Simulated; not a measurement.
{"formula": "K2Ta3Cl9", "space_group": "C2/m", "property": "effective masses", "method": {"name": "r²SCAN+rVV10 without spin–orbit coupling or phonons, as the bare bands' conductivity masses, averaged over each edge's carriers at 300 K", "program": "The DFT code and BoltzTraP2 26.3.1"}, "notes": ["A carrier's mass is the harmonic mean over directions.", "The distance to the next band is the least at one k-point, among the states within 0.1 eV of the edge.", "A density-of-states mass gives the effective density of states at 300 K, and can lie under the conductivity mass where a band isn't parabolic.", "Spin–orbit coupling on its heavy atoms can change the masses markedly.", "Coordinates of k are in the reciprocal axes of the conventional cell.", "The remaining notes are on the crystal's structure and ground state.", "The gap of a halide in r²SCAN+rVV10 is typically 25 to 35% too narrow, by our tests."], "caution": "Some of these results are doubtful; see the notes after them.", "structure": {"cell": {"a": 10.077, "b": 16.228, "c": 9.381, "beta": 115.63}, "sites": [["K", "8j", 0.1031, 0.1606, 0.3206], ["Ta", "4i", 0.3853, 0, 0.1341], ["Ta", "8j", 0.1359, 0.4115, 0.1417], ["Cl", "4g", 0, 0.2874, 0], ["Cl", "4i", 0.1717, 0, 0.6622], ["Cl", "4i", 0.2389, 0, 0.2992], ["Cl", "8j", 0.0257, 0.3934, 0.3274], ["Cl", "8j", 0.1905, 0.2017, 0.6752], ["Cl", "8j", 0.2003, 0.107, 0.9905]], "relaxed_in": "r²SCAN+rVV10", "starting_structure": "a measured one from the Crystallography Open Database"}, "values": {"electron_mass_mₑ": 3.5, "electron_masses_by_direction_mₑ": {"at 12° from a": 2.9, "at 12° from the normal to the ab plane": 3.0, "along b": 5.3}, "electron_density_of_states_mass_mₑ": 3.1, "effective_density_of_conduction_states_at_300_K_per_cm3": 1.3e+20, "conduction_bottom_at": "Γ", "distance_to_the_next_conduction_band_eV": 0.0, "hole_mass_mₑ": 7.1, "hole_masses_by_direction_mₑ": {"at 13° from the normal to the bc plane": 5.0, "along b": 5.9, "at 13° from c": 18}, "hole_density_of_states_mass_mₑ": 5.8, "effective_density_of_valence_states_at_300_K_per_cm3": 3.5e+20, "valence_top_at": "zone-boundary point k = (0, 0, 0.5)", "distance_to_the_next_valence_band_eV": 1.02}, "ground_state": {"method": "r²SCAN+rVV10", "program": "dft", "energy_above_hull_meV_per_atom": 0, "magnetic_order": "none"}, "notes_on_the_results": {"on_the_method": {"known_error": "We have no test on bands as narrow as its electrons' and holes', whose masses depend strongly on the functional, and whose real carriers often hop as small polarons."}}, "run_times": {"this_property": ["r²SCAN+rVV10 single point with band energies, 6 runs (28 atoms, 20 k-points): from 11 s (bands at 1 k-point) to 86 s (bands at 320 k-points) on 16 vCPUs (AMD EPYC), summing to 4.5 min.", "BoltzTraP2, band interpolation and Boltzmann transport (28 atoms, 9 bands, 239 irreducible k-points): 5 s on 4 vCPUs (Intel Xeon).", "Together these used 72 vCPU-minutes."]}}